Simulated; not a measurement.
{"reaction": "W(CO)5(CNMe) → W(CO)5 + CNMe", "what": "Loss of CNMe from pentacarbonyl(methyl isocyanide)tungsten as a neutral molecule, in the gas", "ligands": {"CO": "carbonyl", "CNMe": "methyl isocyanide"}, "about": "Each species is calculated as one uncharged molecule in vacuum, in its lowest form found, whatever its form in a real solid, liquid or vapour. Molecules are chosen to fill series, and some have never been made.", "series": ["Loss of CNMe from M(CO)5(CNMe) as a neutral molecule, in the gas", "Loss of L from W(CO)5L as a neutral molecule, in the gas"], "method": {"program": "The DFT code, in Gaussian basis sets, with all electrons and scalar relativity (X2C).", "structures": "Shapes, conformers and spins were searched with the learned potential OrbMol-v2. The lowest few of each spin were then relaxed in PBE0-D3(BJ), which also gave the harmonic vibrations. That used x2c-TZVPPall on C and H, and the energies' basis on other atoms.", "energies": "Single points on those structures, each with a search for lower electronic states, in x2c-TZVPPall (quadruple zeta from K on) with added diffuse functions, and with no counterpoise correction. Open shells are unrestricted, and so is a singlet where that lowers it. Each species has the spin that is lowest in ωB97M-V, which is the main method. ωB97M(2) is a double hybrid. Its second-order term can fail badly for a partly filled d shell, above all in the first row.", "CCSD(T)": "On restricted Hartree–Fock orbitals, in x2c-TZVPPall, plus MP2's change on going to x2c-QZVPPall with added diffuse functions. Hf to Hg instead have cc-pwCVTZ-PP and cc-pwCVQZ-PP, with core potentials. The valence is correlated, with any shells just under it, and the rest is frozen. It isn't extrapolated to a complete basis.", "thermal_terms": "An ideal gas at 1 bar, of rigid rotors with PBE0-D3(BJ)'s unscaled harmonic vibrations. The entropy of modes under about 100 cm⁻¹ is damped by Grimme's formula. Only one conformer counts, so entropies and free energies of floppy molecules are rough. All the methods share these terms, and the spin–orbit shift.", "charges_and_bond_orders": "Intrinsic charges and spin populations come from the DFT code's own form of intrinsic atomic orbitals, and bond orders are Wiberg–Mayer indices in similar orbitals.", "spin_orbit_coupling": "Its shift is that of self-consistent two-component PBE0, in a triple-zeta basis with spin–orbit core potentials on heavy atoms. A light degenerate radical has its first-order lowering instead, and a free F, Cl or Br atom has its hydride's shift plus that lowering (an atom's from the DFT code's built-in PBE atom)."}, "check_against_measurements": "On 25 measured binding enthalpies of neutral ligands (mostly CO on transition metals, and amines and ethers on group 13), ωB97M-V is off by a mean of 13 kJ/mol (12%), and misses the marks that were set beforehand. Its changes between like molecules are 52% off, and 23 of the 27 clear ones have the right sign. The other methods' mean errors are PBE0-D3(BJ) 14% (a miss), r²SCAN-D4 17% (a miss), ωB97M(2) 27% (a miss), CCSD(T) 9.9% on 18. CCSD(T)'s leaves out 2 cases with a free Cu atom or opposed spins, withheld by a rule made after this check showed that such values can be far off.", "check_of_the_search": "Of 139 random reactions that were searched again, with 2.5 times the effort and other random starts, 0 of 263 species and 2 of 32 saddles came out over 4 kJ/mol lower. The largest fall in a barrier was 41 kJ/mol (13%). The reaction enthalpies moved by a mean of 0.1 kJ/mol (0.04%). That leaves out 1 whose repeat hadn't ended.", "products_less_reactants": {"enthalpy_at_298_K_kJ_per_mol": {"ωB97M-V": 202.0, "PBE0-D3(BJ)": 217.4, "r²SCAN-D4": 214.8, "ωB97M(2)": 216.2, "CCSD(T)": 205.6}, "agreement": "The 5 values agree on its sign. They span 15 kJ/mol, or 8% of ωB97M-V's.", "its_parts_kJ_per_mol": {"ωB97M-V electronic energy": 209.8, "spin–orbit shift": -1.1, "PBE0-D3(BJ) zero-point energy": -6.0, "heating to 298 K": -0.7}, "PBE0-D3(BJ)_entropy_at_298_K_J_per_mol_K": 146, "ωB97M-V_Gibbs_energy_at_1_bar_kJ_per_mol": {"298 K": 158, "500 K": 126, "700 K": 94}, "D3(BJ)_dispersion's_part_of_PBE0's_value_kJ_per_mol": 12.2}, "the_broken_bond_in_PBE0-D3(BJ)": {"ligand": "CNMe", "distances_Å": {"W–C": 2.102}, "bond_order": 0.67, "relaxed_force_constant_N_per_m": 207, "ligand's_intrinsic_charge_e": 0.1, "ligand's_Bader_charge_e": -0.09, "electronic_energy_to_part_the_unrelaxed_fragments_kJ_per_mol": 235, "their_relaxation_afterwards_kJ_per_mol": {"the rest": -10, "the ligand": 0}}, "ceilings_on_the_rate": {"method": "A rough ceiling, as no path was searched: the equilibrium constant, times the rate at which the two products would rejoin if every collision of hard spheres 5 Å across did so, and at most kT/h. A barrier to rejoining, a change of spin or the need to line up makes the real rate lower, perhaps by powers of ten. It's the forward rate alone, in the high-pressure limit, so a small molecule at a reactor's pressure can be far slower, and a surface far faster. The rates aren't checked against measurements, and an error of 10 kJ/mol changes one 8-fold at 300 °C. The methods share their entropies, whose error can be tenfold too, and isn't in the spread.", "200 °C": {"log10_of_the_rate_per_s": {"ωB97M-V": -4.6, "PBE0-D3(BJ)": -6.3, "r²SCAN-D4": -6.0, "ωB97M(2)": -6.1, "CCSD(T)": -5.0}, "spread_across_methods_in_powers_of_ten": 1.7, "in_ωB97M-V": {"set_by": "the products' parting", "ΔH_kJ_per_mol": 200, "log10_of_the_prefactor_of_exp(−ΔH/RT)_per_s": 17.5}}, "300 °C": {"log10_of_the_rate_per_s": {"ωB97M-V": -0.6, "PBE0-D3(BJ)": -2.0, "r²SCAN-D4": -1.8, "ωB97M(2)": -1.9, "CCSD(T)": -1.0}, "spread_across_methods_in_powers_of_ten": 1.4, "in_ωB97M-V": {"set_by": "the products' parting", "ΔH_kJ_per_mol": 198, "log10_of_the_prefactor_of_exp(−ΔH/RT)_per_s": 17.4}}, "400 °C": {"log10_of_the_rate_per_s": {"ωB97M-V": 2.1, "PBE0-D3(BJ)": 0.9, "r²SCAN-D4": 1.1, "ωB97M(2)": 1.0, "CCSD(T)": 1.8}, "spread_across_methods_in_powers_of_ten": 1.2, "in_ωB97M-V": {"set_by": "the products' parting", "ΔH_kJ_per_mol": 197, "log10_of_the_prefactor_of_exp(−ΔH/RT)_per_s": 17.4}}}, "species": [{"species": "W(CO)5(CNMe)", "name": "pentacarbonyl(methyl isocyanide)tungsten", "formula": "C7H3NO5W", "spin": "singlet", "spins_tried": ["singlet", "triplet", "quintet"], "starts_relaxed": {"by the learned potential": 46, "by DFT, until clearly higher": 3}, "in_PBE0-D3(BJ)": {"bonds_to_the_centre": [{"ligand": "CO", "count": 4, "distances_Å": {"W–C": 2.041}, "bond_order": 0.84, "relaxed_force_constant_N_per_m": 247, "ligand's_intrinsic_charge_e": -0.06}, {"ligand": "CO", "count": 1, "distances_Å": {"W–C": 2.026}, "bond_order": 0.89, "relaxed_force_constant_N_per_m": 268, "ligand's_intrinsic_charge_e": -0.07}, {"ligand": "CNMe", "count": 1, "distances_Å": {"W–C": 2.102}, "bond_order": 0.67, "relaxed_force_constant_N_per_m": 207, "ligand's_intrinsic_charge_e": 0.1}], "angles_degrees": {"C–W–C": [90, 180]}, "centre's_charge_e": {"intrinsic": 0.21, "Bader": 1.55}, "dipole_moment_D": 6.25, "highest_filled_level_eV": -6.42, "orbital_gap_eV": 5.02, "zero_point_energy_kJ_per_mol": 234.5, "entropy_at_298_K_J_per_mol_K": 543, "strongest_harmonic_infrared_bands_[cm⁻¹,km/mol]": [[403, 119], [605, 140], [2067, 5979], [2169, 578], [2285, 670]], "atoms_Å": "W 0.000 0.000 0.000; C -0.418 1.995 0.102; O -0.655 3.109 0.161; C -1.527 -0.388 1.272; O -2.389 -0.607 1.990; C 0.423 -1.994 -0.106; O 0.655 -3.109 -0.163; C -1.270 -0.185 -1.587; O -1.983 -0.289 -2.472; C 1.276 0.187 1.582; O 1.986 0.290 2.469; C 1.585 0.403 -1.320; N 2.462 0.627 -2.050; C 3.522 0.897 -2.933; H 3.291 0.501 -3.923; H 3.677 1.974 -3.008; H 4.437 0.430 -2.568"}}, {"species": "W(CO)5", "name": "pentacarbonyltungsten", "formula": "C5O5W", "spin": "singlet", "spins_tried": ["singlet", "triplet", "quintet"], "starts_relaxed": {"by the learned potential": 42, "by DFT, until clearly higher": 4}, "in_PBE0-D3(BJ)": {"bonds_to_the_centre": [{"ligand": "CO", "count": 4, "distances_Å": {"W–C": 2.04}, "bond_order": 0.85, "relaxed_force_constant_N_per_m": 238, "ligand's_intrinsic_charge_e": -0.05}, {"ligand": "CO", "count": 1, "distances_Å": {"W–C": 1.928}, "bond_order": 1.28, "relaxed_force_constant_N_per_m": 385, "ligand's_intrinsic_charge_e": -0.04}], "angles_degrees": {"C–W–C": [89, 90, 178, 179]}, "centre's_charge_e": {"intrinsic": 0.23, "Bader": 1.46}, "dipole_moment_D": 2.82, "highest_filled_level_eV": -6.98, "orbital_gap_eV": 3.47, "zero_point_energy_kJ_per_mol": 109.6, "entropy_at_298_K_J_per_mol_K": 443, "strongest_harmonic_infrared_bands_[cm⁻¹,km/mol]": [[397, 120], [589, 36], [621, 58], [2041, 1027], [2072, 4832]], "atoms_Å": "W 0.000 0.000 0.000; C 0.939 -1.096 -1.442; O 1.513 -1.698 -2.220; C -0.891 1.103 1.466; O -1.339 1.726 2.309; C 1.702 0.277 0.862; O 2.717 0.443 1.375; C -0.261 -1.689 1.114; O -0.358 -2.623 1.759; C 0.305 1.697 -1.091; O 0.524 2.650 -1.675"}}, {"species": "CNMe", "name": "methyl isocyanide", "formula": "C2H3N", "smiles": "[C-]#[N+]C", "spin": "singlet"}], "run_times": ["search over shapes, conformers and spins, with the learned potential OrbMol-v2, 3 runs (6 to 17 atoms): 15 to 172 s each on 4 vCPUs (AMD EPYC).", "PBE0-D3(BJ) relaxations and vibrations, in the DFT code, 2 runs (11 to 17 atoms): 1,379 to 2,194 s each on 8 vCPUs (AMD EPYC).", "single points in four functionals, with PBE0's charges and bond orders, in the DFT code, 2 runs (11 to 17 atoms): 186 to 298 s each on 8 vCPUs (AMD EPYC).", "PBE0-D3(BJ) relaxations and vibrations, in the DFT code (6 atoms): 20 s on 4 vCPUs (AMD EPYC).", "single points in four functionals, with PBE0's charges and bond orders, in the DFT code (6 atoms): 32 s on 4 vCPUs (AMD EPYC).", "PBE0 single points without and with spin–orbit coupling, in the DFT code, 2 runs (11 to 17 atoms): 8 to 30 s each on 8 vCPUs (AMD EPYC).", "CCSD(T) in a triple-zeta basis, and MP2 in a quadruple-zeta one, in the DFT code (17 atoms): 42 s on one H200.", "CCSD(T) in a triple-zeta basis, and MP2 in a quadruple-zeta one, in the DFT code (11 atoms): 418 s on 16 vCPUs (AMD EPYC).", "PBE0 single points without and with spin–orbit coupling, in the DFT code (6 atoms): 3 s on 4 vCPUs (AMD EPYC).", "CCSD(T) in a triple-zeta basis, and MP2 in a quadruple-zeta one, in the DFT code (6 atoms): 10 s on 4 vCPUs (AMD EPYC).", "PBE0-D3(BJ) single points of the two unrelaxed fragments, in the DFT code (11 atoms): 40 s on 8 vCPUs (AMD EPYC)."]}